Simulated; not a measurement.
{"formula": "Sr3GeS4", "space_group": "Pmm2", "property": "band gap", "method": {"name": "HSE06, without phonons or spin–orbit coupling, but for the values that name the coupling", "program": "dft", "known_error": "In our tests on 150 semiconductors to which it gave 1 to 4 eV, HSE06 missed the measured gap by 0.3 eV on average, and was up to about 1 eV too narrow in ionic ones."}, "notes": ["HSE06's band edges were sought on its k-mesh, at points where the ground state's bands lie at or near their edges, and where its own levels pointed to a narrower gap. So a place that symmetry doesn't fix is usually taken from those bands, and is only rough.", "Coordinates of k are in the reciprocal axes of the conventional cell."], "caution": "The crystal's structure or ground state is in some doubt; see the notes after the results.", "values": {"band_gap_eV": 1.82, "gap_type": "indirect", "valence_top_at": "near k = (0.08, 0.5, 0.5)", "conduction_bottom_at": "zone-boundary point k = (0, 0, 0.5)", "least_direct_gap_eV": 1.86, "least_direct_gap_at": "near k = (0.06, 0.5, 0.5)", "band_gap_with_spin_orbit_eV": 1.78}, "structure": {"cell": {"a": 4.132, "b": 11.753, "c": 4.268}, "sites": [["Sr", "1a", 0, 0, 0], ["Sr", "2h", 0.5, 0.257, 0.5016], ["Ge", "1b", 0, 0.5, 0.989], ["S", "1c", 0.5, 0, 0.5005], ["S", "1d", 0.5, 0.5, 0.6446], ["S", "2g", 0, 0.2578, 1.0004]], "relaxed_in": "r²SCAN+rVV10", "starting_structure": "a calculated one from the Open Quantum Materials Database"}, "ground_state": {"method": "r²SCAN+rVV10", "program": "dft", "energy_above_hull_meV_per_atom": 87, "band_gap_eV": 1.45, "magnetic_order": "none"}, "notes_on_the_results": {"notes": ["At their nearest, the two edges' k-points lie 0.29 Å⁻¹ apart.", "The gap with spin–orbit coupling is HSE06's, less the 0.04 eV that the coupling takes from the gap in r²SCAN on this structure.", "The remaining notes are on the crystal's structure and ground state.", "Another structure of this formula, one from Alexandria in space group Pmn2_1, lies 31 meV per atom below the crystal."]}, "run_times": {"this_property": ["HSE06 single point with band energies (8 atoms, 96 k-points, bands at 4 k-points): 22 s on 16 vCPUs (AMD EPYC).", "r²SCAN single point, 2 runs (8 atoms): 7 s (50 k-points) and 15 s (196 k-points) on 4 vCPUs (AMD EPYC).", "r²SCAN single point with band energies, 4 runs (8 atoms, 50 k-points): from 13 s (bands at 21 k-points) to 21 s (bands at 37 k-points) on 4 vCPUs, summing to 71 s.", "r²SCAN+SOC single point with band energies (8 atoms, 50 k-points, with a search for the band edges over many further k-points): 29 s on 16 vCPUs (AMD EPYC).", "Together these used 20 vCPU-minutes.", "Of these, the runs added for a study of the band edges with spin–orbit coupling (methods run: r²SCAN, r²SCAN+SOC) used 14 vCPU-minutes.", "A calculation may also rest on runs that weren't added for it."]}}